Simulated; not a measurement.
{"formula": "TmRu3B2", "space_group": "P6/mmm", "property": "electric field gradients and quadrupole couplings", "method": {"name": "r²SCAN", "program": "our DFT code", "known_error": "In our tests on 74 crystals, 83 quadrupole couplings of various elements lay typically 10% from the measured ones, and within 25% four times in five, though small ones can be far off."}, "notes": ["The gradients are for atoms at rest. Vzz is the tensor's principal value of largest size. A coupling is the size of eQVzz/h, for the isotope's tabulated quadrupole moment Q (Stone, IAEA, INDC(NDS)-0833, 2021).", "In our tests on five metals of lanthanides with 4f in the core, each relaxed in both codes, our DFT code's and VASP's gradients at atoms other than the lanthanide and Pt differed by up to a quarter, and small ones and their asymmetries by more.", "Any hyperfine field from the 4f moments of Tm is left out.", "The remaining notes are on the crystal's structure and ground state.", "Tm is calculated as trivalent, with its 4f electrons held in the core, so their moment and levels are left out. Its PAW file is pslibrary's, regenerated with an added f projector that was set by agreement with VASP."], "caution": "Some of these results are doubtful; see the notes after them.", "structure": {"cell": {"a": 5.446, "c": 3.01}, "sites": [["Tm", "1a", 0, 0, 0], ["Ru", "3g", 0.5, 0, 0.5], ["B", "2c", "1/3", "2/3", 0]], "relaxed_in": "r²SCAN", "starting_structure": "a measured one from the Crystallography Open Database"}, "values": {"sites": {"Tm": {"Vzz_1e21_V_per_m2": null}, "Ru": {"Vzz_1e21_V_per_m2": -6.89, "asymmetry": 0.74, "isotope": "101Ru", "quadrupole_coupling_size_MHz": 76.7, "highest_NQR_line_MHz": 21.2}, "B": {"Vzz_1e21_V_per_m2": -0.18, "asymmetry": 0.0, "Vzz_axis": "along c", "isotope": "11B", "quadrupole_coupling_size_MHz": 0.178, "highest_NQR_line_MHz": 0.089}}}, "ground_state": {"method": "r²SCAN", "program": "our DFT code", "energy_above_hull_meV_per_atom": 28, "magnetic_order_without_4f_moments": "none"}, "notes_on_the_results": {"notes": ["In 10²¹ V/m², Vzz comes out as +18.0 (asymmetry 0.00) at Tm. That isn't given as a value, since the 4f electrons are frozen as a round shell, which leaves out their own gradient.", "By Löwdin's projections, B's p orbital along the axis of Vzz holds 0.84 electrons, and the two across it 0.84 each on average. These counts move charge from anions to cations, so they compare only between sites with like neighbours, and to about 0.03 electron. In our tests an imbalance of under 0.2 electron followed the gradient poorly.", "At Ru, a coarser mesh of k-points may change the gradient by up to a quarter, or by 0.04 × 10²¹ V/m² where it is small."]}, "run_times": {"this_property": ["Our DFT code, r²SCAN single point with electric field gradients, 2 runs (6 atoms): 11 s (3,024 k-points) and 17 s (6,075 k-points) on 4 vCPUs (AMD EPYC).", "Our DFT code, r²SCAN single point (6 atoms, 1,296 k-points): 17 s on 4 vCPUs (AMD EPYC).", "Together these used 3.0 vCPU-minutes."]}}